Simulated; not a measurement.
{"formula": "C8H5CuN7O2", "space_group": "P-1", "property": "band gap and magnetic moments under pressure", "method": {"name": "r²SCAN+rVV10, from cells of slightly less and more volume with the shape and atoms relaxed, at 0 K", "program": "dft", "known_error": "In our tests of r²SCAN on nine mostly stiff crystals without moments, the gap's dE/d ln V was on average 1.0 eV from the measured one and its dE/dP 7 meV per GPa, though a soft crystal's error per GPa can be many times that, and those tests say nothing of a magnet's slopes."}, "notes": ["Its molecules, chains or layers are only weakly bound to one another, so the modulus, and any slope per GPa, is rough.", "The remaining notes are on the crystal's structure and ground state.", "r²SCAN makes azides too stable beside N₂. So an azide can seem stable though the real one would release energy by giving off N₂.", "Without a U, the gap in r²SCAN+rVV10 of a compound with moments on an open d shell can be several times too narrow.", "r²SCAN+rVV10 can choose the wrong magnetic order, or give one to a crystal that really has none."], "caution": "Some of these results are doubtful; see the notes after them.", "values": {"gap_slope_with_pressure_meV_per_GPa": null, "gap_slope_with_log_volume_eV": null, "least_direct_gap_slope_with_log_volume_eV": 2.3, "log_moment_slope_with_log_volume": 0.01, "hydrostatic_bulk_modulus_GPa": 14.8}, "structure": {"cell": {"a": 6.755, "b": 7.677, "c": 11.255, "alpha": 97.15, "beta": 106.22, "gamma": 113.14}, "sites": [["Cu", "1a", 0, 0, 0], ["Cu", "1d", 0.5, 0, 0], ["C", "2i", 0.0005, 0.1591, 0.3705], ["C", "2i", 0.0098, 0.3203, 0.5716], ["C", "2i", 0.1101, 0.7838, 0.5561], ["C", "2i", 0.1209, 0.9321, 0.7707], ["C", "2i", 0.2311, 0.1999, 0.428], ["C", "2i", 0.2421, 0.3661, 0.6257], ["C", "2i", 0.3001, 0.5416, 0.8456], ["C", "2i", 0.3536, 0.3039, 0.5556], ["O", "2i", 0.0209, 0.9988, 0.829], ["O", "2i", 0.3127, 0.9302, 0.8197], ["N", "2i", 0.2164, 0.88, 0.0418], ["N", "2i", 0.2377, 0.8215, 0.1369], ["N", "2i", 0.2568, 0.7641, 0.2265], ["N", "2i", 0.3337, 0.3125, 0.0888], ["N", "2i", 0.3706, 0.4855, 0.7535], ["N", "2i", 0.3963, 0.4191, 0.2025], ["N", "2i", 0.4825, 0.6682, 0.9446], ["H", "2i", 0.0752, 0.6316, 0.3728], ["H", "2i", 0.1224, 0.4901, 0.8377], ["H", "2i", 0.29, 0.8183, 0.6011], ["H", "2i", 0.3132, 0.1512, 0.3704], ["H", "2i", 0.4672, 0.6617, 0.3986]], "relaxed_in": "r²SCAN+rVV10", "starting_structure": "a measured one from the Crystallography Open Database"}, "ground_state": {"method": "r²SCAN+rVV10", "program": "dft", "energy_above_hull_meV_per_atom": 350, "band_gap_eV": 1.37, "magnetic_order": "ferromagnetic", "kind_of_order_is_decided_in_this_method": false}, "notes_on_the_results": {"notes": ["With 2% less and more volume (steps of 0.02 in ln V), and the shape and atoms relaxed, in the same magnetic order, the pressure changes by +0.32 and −0.27 GPa, which is a bulk modulus of 14.8 GPa. Each 1% of volume changes a by 0.14%, b by 0.83% and c by 0.08%, and the angles too.", "The r²SCAN+rVV10 gap changes by −51 meV when squeezed and by +17 meV when stretched. Those make no single slope. The squeezed side alone gives a dE/d ln V of 2.53 eV and the stretched side 0.83, and neither counts as a result.", "The least direct gap changes by −47 meV when squeezed and by +45 meV when stretched, so its dE/d ln V is 2.30 eV and its dE/dP is −155.6 meV per GPa.", "The integral of the spin density's size, which is 0.05 μB per atom, changes by −0.01% when squeezed and by +0.04% when stretched, so d ln m/d ln V is 0.01. The net moment doesn't change.", "The remaining notes are on the crystal's structure and ground state.", "Its volume ends 6% smaller than in the measured structure from which it began. The calculation leaves out thermal and zero-point expansion.", "The magnetic order is undecided, since the lowest states are too close to rank with confidence."]}, "run_times": {"this_property": ["r²SCAN+rVV10 relaxation in a fixed cell, 11 runs (46 atoms, 90 k-points, spin-polarised): from 52 s (1 step) to 4.9 min (10 steps) on 16 vCPUs (AMD EPYC), summing to 30 min.", "r²SCAN+rVV10 single point with band energies, 3 runs (46 atoms, 90 k-points, bands at 43 k-points, spin-polarised): 48 to 59 s each on 16 vCPUs (AMD EPYC), summing to 2.6 min.", "Together these used 8.7 vCPU-hours."]}}